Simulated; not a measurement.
{"formula": "Tl2LaBiSe4", "space_group": "P2/m", "property": "refractive index and optical absorption", "method": {"name": "r²SCAN+rVV10 by independent particles, moved to HSE06's gap, without excitons, local fields, phonons or spin–orbit coupling", "program": "dft", "known_error": "In our test on PbTe, whose gap spin–orbit coupling nearly closes, this method falsely made it a solar cell of 28% efficiency."}, "notes": ["The onsets share the error of HSE06's gap. In our tests on 56 compounds of Tl, Pb or Bi, HSE06 without spin–orbit coupling missed the measured gap by 0.5 eV on average, and was usually too wide.", "The remaining notes are on the crystal's structure and ground state.", "The ground state's two gaps alone don't show whether spin–orbit coupling has inverted the bands.", "Without spin–orbit coupling, the gap in r²SCAN+rVV10 of a compound of Pb, Bi or Po can be far wider than the real one, as it is in PbTe and Bi₂Te₃.", "With spin–orbit coupling a gap in r²SCAN+rVV10 is usually too narrow, unless the bands are inverted, so it needn't be nearer the real one than the gap without."], "caution": "Some of these results are doubtful; see the notes after them.", "structure": {"cell": {"a": 7.473, "b": 4.319, "c": 7.995, "beta": 108.27}, "sites": [["Tl", "1a", 0, 0, 0], ["Tl", "1e", 0.5, 0.5, 0], ["La", "1f", 0, 0.5, 0.5], ["Bi", "1g", 0.5, 0, 0.5], ["Se", "2m", 0.2426, 0, 0.7166], ["Se", "2n", 0.2646, 0.5, 0.2834]], "relaxed_in": "r²SCAN+rVV10", "starting_structure": "a calculated one from the Alexandria database"}, "values": {"refractive_index_at_long_wavelengths": 3.26, "electronic_permittivity": 10.6, "refractive_index_at_589_nm": 4.05, "refractive_index_at_589_nm_by_polarisation": {"along a": 3.91, "perpendicular to the ab plane": 4.07, "along b": 4.16}, "birefringence_at_long_wavelengths": 0.088, "birefringence_at_589_nm": 0.254, "abbe_number": null, "onset_of_direct_absorption_at_1_per_μm_eV": 1.66, "onset_above_band_gap_eV": 0.69, "onset_of_direct_absorption_at_10_per_μm_eV": 2.35, "direct_absorption_at_589_nm_per_μm": 6.0, "efficiency_of_an_ideal_solar_cell_0.5_μm_thick_by_direct_absorption_percent": 15.1}, "ground_state": {"method": "r²SCAN+rVV10", "program": "dft", "energy_above_hull_meV_per_atom": 8, "magnetic_order": "none"}, "notes_on_the_results": {"notes": ["Spin–orbit coupling takes much of HSE06's gap, so this spectrum, which lacks it, may be far from the real one.", "Every transition is moved up by 0.21 eV, which makes the least direct gap 1.47 eV, as in HSE06. The band gap in HSE06 is 0.97 eV, and without phonons nothing is absorbed between the two.", "The transition across r²SCAN+rVV10's least direct gap, at Γ, is allowed: its Kane energy 2|p|²/m is 1.53 eV, as a mean over polarisations.", "Some polarisation reaches 1 per μm at 1.52 eV, and at 1.88 eV all of them do, a spread of 0.36 eV. The first polarisation lies at 51° from a and the last at 32° from a, 82° apart.", "Up to 8 eV, the mean ε₂, smoothed by 0.1 eV, has a peak of 21 at 3.0 eV.", "Light of 589 nm lies above the direct gap, so the index there is the real part of a complex one, which we haven't tested and which can change fast with the wavelength. The mean index rises by 0.8070 from 656 to 486 nm, for an Abbe number of 3.8, which doesn't count, since the crystal absorbs at or near those wavelengths.", "Sunlight (AM1.5G) offers 49.8 mA/cm² above the band gap of 0.97 eV, of which a film 500 nm thick on a mirror, with no reflection at its front, absorbs 24.7 by direct transitions. With only the radiative loss of a perfect absorber with that gap, a film's efficiency would be 15.1%. With so indirect a gap a real film also absorbs with a phonon's help, as silicon does, and could be far more efficient.", "If p, d or f levels of Tl and Bi form a band edge, spin–orbit coupling mixes them, which can shrink the spread between polarisations. r²SCAN+rVV10 misplaces the f levels of La, so the transitions from or to them are unreliable.", "Spin–orbit coupling, which is left out, narrows the least direct gap by 0.68 eV, and may move the onsets by as much. The absorption at 589 nm could then be much stronger. A solar cell's efficiency could be far from this one.", "Spin–orbit coupling may invert these bands, which would make this spectrum's edge false."]}, "run_times": {"this_property": ["HSE06 single point with band energies (8 atoms, 72 k-points, bands at 5 k-points): 16 s on 16 vCPUs (AMD EPYC).", "r²SCAN+rVV10 single point with independent-particle optics (8 atoms, 140 k-points, 70-point k-mesh for the optics, 114 bands, k·p interpolation between the k-points): 48 s on 4 vCPUs (AMD EPYC).", "r²SCAN+rVV10 single point with independent-particle optics (8 atoms, 140 k-points, 1 k-point for the optics, 26 empty bands): 23 s on 4 vCPUs (AMD EPYC).", "Together these used 9.0 vCPU-minutes."]}}